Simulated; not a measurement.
{"formula": "ScInS2", "space_group": "R3m", "property": "band gap under pressure", "method": {"name": "r²SCAN, from cells of slightly less and more volume with the shape and atoms relaxed, at 0 K", "program": "dft", "known_error": "In our tests of r²SCAN on nine mostly stiff crystals without moments, the gap's dE/d ln V was on average 1.0 eV from the measured one and its dE/dP 7 meV per GPa, though a soft crystal's error per GPa can be many times that."}, "caution": "Some of these results are doubtful; see the notes after them.", "values": {"gap_slope_with_pressure_meV_per_GPa": null, "gap_slope_with_log_volume_eV": null, "least_direct_gap_slope_with_log_volume_eV": 3.42, "hydrostatic_bulk_modulus_GPa": 44.4}, "structure": {"cell": {"a": 3.733, "c": 22.582}, "sites": [["Sc", "3a", 0, 0, 0], ["In", "3a", 0, 0, 0.1703], ["S", "3a", 0, 0, 0.396], ["S", "3a", 0, 0, 0.6016]], "relaxed_in": "r²SCAN", "starting_structure": "a calculated one from the Alexandria database"}, "ground_state": {"method": "r²SCAN", "program": "dft", "energy_above_hull_meV_per_atom": 57, "band_gap_eV": 0.52, "magnetic_order": "none"}, "notes_on_the_results": {"notes": ["With 2% less and more volume (steps of 0.02 in ln V), and the shape and atoms relaxed, the pressure changes by +1.00 and −0.78 GPa, which is a bulk modulus of 44.4 GPa. Each 1% of volume changes a by 0.33% and c by 0.35%.", "The r²SCAN gap changes by −99 meV when squeezed and by +125 meV when stretched. Those make no single slope. The squeezed side alone gives a dE/d ln V of 4.94 eV and the stretched side 6.23, and neither counts as a result.", "The least direct gap changes by −67 meV when squeezed and by +69 meV when stretched, so its dE/d ln V is 3.42 eV and its dE/dP is −77.0 meV per GPa.", "The remaining notes are on the crystal's structure and ground state.", "Another structure of this formula, one built by analogy with a form of TlScS₂, in space group P6_3/mmc, lies 15 meV per atom below the crystal.", "At its size, the gap in r²SCAN is typically 20 to 40% too narrow, by our tests, and can be under half the real one."]}, "run_times": {"this_property": ["r²SCAN relaxation in a fixed cell, 7 runs (4 atoms, 400 k-points): from 8 s (1 step) to 19 s (5 steps) on 4 vCPUs (AMD EPYC), summing to 94 s.", "r²SCAN single point with band energies, 3 runs (4 atoms): from 7 s (256 k-points, bands at 46 k-points) to 9 s (338 k-points, bands at 35 k-points) on 4 vCPUs (AMD EPYC), summing to 24 s.", "Together these used 7.9 vCPU-minutes."]}}